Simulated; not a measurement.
{"formula": "Ag2U3S8", "space_group": "C2/m", "property": "band gap", "method": {"name": "HSE06, without phonons or spin–orbit coupling", "program": "dft", "known_error": "We have no test on such magnets, and in our tests on four magnetic dioxides of actinides HSE06 missed the measured gap by 0.3 eV on average."}, "notes": ["The least direct gap is taken within one spin.", "HSE06 with spin–orbit coupling isn't set up here for magnets.", "Spin–orbit coupling, which is left out, splits a partly filled f shell, and may change this gap markedly.", "Coordinates of k are in the reciprocal axes of the conventional cell.", "The remaining notes are on the crystal's structure and ground state.", "A partly filled 5f shell has several states in r²SCAN, and a calculation can end in one that is up to 0.1 eV per atom above the lowest, with another gap and another ranking of the magnetic orders.", "The ground state's moments on uranium are the spins alone, without the orbital moments that spin–orbit coupling brings. The real moments on uranium, and their order, may be quite different, or they may vanish.", "r²SCAN puts the filled 5f levels of uranium too high and the empty ones too low, so the real gap may be much wider than r²SCAN's.", "The ground state's two gaps alone don't show whether spin–orbit coupling has inverted the bands.", "r²SCAN+rVV10 can choose the wrong magnetic order, or give one to a crystal that really has none."], "values": {"band_gap_eV": 0.34, "gap_type": "indirect", "valence_top_at": "zone-boundary point k = (0.5, 0.5, 0)", "conduction_bottom_at": "zone-boundary point k = (0.5, 0.5, −0.5)", "least_direct_gap_eV": 0.42, "least_direct_gap_at": "zone-boundary point k = (0.5, 0.5, −0.5)", "band_gap_with_spin_orbit_eV": null}, "structure": {"cell": {"a": 11.765, "b": 7.893, "c": 6.903, "beta": 96.2}, "sites": [["Ag", "4i", 0.2885, 0, 0.9446], ["U", "2a", 0, 0, 0], ["U", "4h", 0, 0.2562, 0.5], ["S", "4i", 0.1174, 0, 0.3485], ["S", "4i", 0.3795, 0, 0.6209], ["S", "8j", 0.1205, 0.2367, 0.8508]], "relaxed_in": "r²SCAN+rVV10", "starting_structure": "a calculated one from the Alexandria database"}, "ground_state": {"method": "r²SCAN+rVV10", "program": "dft", "energy_above_hull_meV_per_atom": 75, "band_gap_eV": 0.1, "band_gap_with_spin_orbit_eV": 0.1, "magnetic_order": "ferrimagnetic"}, "notes_on_the_results": {"notes": ["Both edges belong to the majority spin."]}, "run_times": {"this_property": ["HSE06 single point with band energies, 3 runs (13 atoms, 3×3×3 k-mesh, spin-polarised): from 4.9 min (bands at 5 k-points) to 6.1 min (bands at 7 k-points) on 16 vCPUs (Intel Xeon), summing to 16 min.", "PBEsol+U single point, 2 runs (13 atoms, 9 k-points, spin-polarised): 12 to 30 s each on 4 vCPUs (Intel Xeon).", "PBEsol+U search for the lowest filling of the orbitals (13 atoms, 9 k-points, spin-polarised, light settings): 56 s on 4 vCPUs (Intel Xeon).", "Together these used 4.4 vCPU-hours."]}}